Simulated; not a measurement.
{"formula": "Ba2AgTaO6", "space_group": "Fm-3m", "property": "magnetic ordering temperature, exchange couplings and magnons", "method": {"name": "r²SCAN linear response, with a classical Monte Carlo", "program": "The DFT code and UppASD 6.0.2", "known_error": "Our tests had too few crystals with such spins to give its error."}, "notes": ["The spins are turned slightly, with all the electrons free to relax, and the energy is mapped on E = −Σ J e·e over pairs of unit vectors, so a positive J favours parallel spins.", "The response is on a k-mesh of 108 points, with 212 empty bands and a smearing of 0.05 eV.", "The Curie–Weiss temperature is much rougher than an ordering temperature, and can have the wrong sign where couplings compete.", "A coupling's neighbours are the number of such pairs that an atom of its first site has, on average.", "With the same couplings, quantum spins S would have mean-field and Curie–Weiss temperatures (S + 1)/S times as large as these classical ones.", "The values leave out spin–orbit coupling.", "The remaining notes are on the crystal's structure and ground state.", "r²SCAN can choose the wrong magnetic order, or give one to a crystal that really has none."], "caution": "Some of these results are doubtful; see the notes after them.", "values": {"neel_temperature_K": 330, "mean_field_temperature_K": 450, "curie_weiss_temperature_K": -452, "model_keeps_the_order": true, "magnon_bandwidth_meV": 188, "mean_spins_with_what_they_induce_μB": {"Ag": 1.25}, "chief_couplings": [{"pair": "Ag–Ag", "distance_Å": 5.86, "neighbours": 6, "spins": "parallel", "J_meV": 0.26}, {"pair": "Ag–Ag", "distance_Å": 5.86, "neighbours": 6, "spins": "opposed", "J_meV": 0.19}, {"pair": "Ag–Ag", "distance_Å": 8.29, "neighbours": 6, "spins": "opposed", "J_meV": -21.4}, {"pair": "Ag–Ag", "distance_Å": 11.72, "neighbours": 12, "spins": "parallel", "J_meV": -0.6}]}, "structure": {"cell": {"a": 8.287}, "sites": [["Ag", "4a", 0, 0, 0], ["Ba", "8c", 0.25, 0.25, 0.25], ["Ta", "4b", 0.5, 0.5, 0.5], ["O", "24e", 0.2615, 0, 0]], "relaxed_in": "r²SCAN", "starting_structure": "a calculated one from the Alexandria database"}, "ground_state": {"method": "r²SCAN", "program": "dft", "energy_above_hull_meV_per_atom": 59, "magnetic_order": "antiferromagnetic"}, "notes_on_the_results": {"notes": ["In this calculation it is an insulator. The moment on O (0.11 μB) counts as induced, and not as a spin. Divalent silver is like divalent copper, for which KCuF₃ came out over four times too warm, and it has hardly been tested here.", "All of one atom's couplings add up to: Ag +117 meV. In such a sum each counts as positive where it favours this order. The model fades them out between 7 and 14 Å, and each sum is of the faded ones, though the chief couplings are given whole. In the model, parallel spins lie 117 meV per spin above this order, with the structure held.", "In the model this order is stable against every small turn, so no spiral, canting or other order lies lower.", "The order's stiffness depends on distant couplings, which fade out of the model between 7 and 14 Å, so the Monte Carlo's figure is rough.", "The magnons are from linear spin-wave theory without anisotropy, and long waves travel at 140 km/s. But the long waves depend too much on distant couplings for that to be given as a value.", "The remaining notes are on the crystal's structure and ground state.", "Without a U, the gap in r²SCAN of a compound with moments on an open d shell can be several times too narrow."]}, "run_times": {"this_property": ["r²SCAN single point (20 atoms, 64 k-points, spin-polarised, light settings): 13 s on 4 vCPUs (AMD EPYC).", "r²SCAN single point with exchange couplings (20 atoms, 108 k-points, spin-polarised): 2.5 min on 16 vCPUs (AMD EPYC).", "UppASD, classical Heisenberg Monte Carlo temperature scan with the model's ground state and spin waves (2 spins and 78 couplings per cell, supercells of some thousands of spins): 25 s on 16 vCPUs (AMD EPYC).", "Together these used 47 vCPU-minutes."]}}